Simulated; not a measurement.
{"formula": "SrAu2SnSe4", "space_group": "I222", "property": "point defect", "of": {"defect": "Li on Sr's site"}, "method": {"name": "HSE06 supercell at one k-point, with the atoms held where r²SCAN+rVV10 left them after a search in PBEsol, and corrected for its size", "program": "VASP 6.6.1, with our DFT code for the band gap and the permittivities, and pydefect 0.10.1 for the correction"}, "notes": ["Charges from +1 to −1 were calculated, in a supercell of 48 atoms whose images lie 11.4 Å apart. There, at one mean-value k-point, away from Γ, VASP relaxed eight defect structures with PBEsol, and then, with r²SCAN+rVV10, the best at each charge that the defect held. A relaxation stops, often at its first step in the second functional, once it is predicted to gain under 4 meV more in the first or 8 meV in the second, and that gain is counted. One that runs out of steps may have up to 50 meV left. The size correction (after Kumagai and Oba) uses a static permittivity of 9 to 20 by axis.", "Only the nearest neighbours are listed, so longer bonds may be left out.", "A shallow level's depth isn't the hybrid's own, since the model takes its mass and permittivity from the study in r²SCAN."], "caution": "Some of these results are doubtful; see the notes after them.", "structure": {"cell": {"a": 6.806, "b": 7.849, "c": 8.288}, "sites": [["Sr", "2a", 0, 0, 0], ["Au", "4h", 0.5, 0.3105, 0], ["Sn", "2d", 0, 0.5, 0], ["Se", "8k", 0.2136, 0.3077, 0.1776]], "relaxed_in": "r²SCAN+rVV10", "starting_structure": "a calculated one, made by putting other elements into a structure from the Materials Project or the Crystallography Open Database and relaxing it with the learned potential PET-OMat"}, "values": {"host_band_gap_eV": 1.31, "stable_charges": [0, -1], "transition_levels": [{"charges": "0/-1", "above_valence_band_eV": 0.04, "below_conduction_band_eV": 1.27, "kind": "shallow acceptor"}]}, "ground_state": {"method": "r²SCAN+rVV10", "program": "our DFT code", "energy_above_hull_meV_per_atom": 54, "magnetic_order": "none"}, "notes_on_the_results": {"notes": ["VASP then ran HSE06 on two of the defect's structures and on the perfect cell, with the atoms held. Those are the states that were stable in r²SCAN or might become so, and the hybrid hasn't tested any other charge. The valence-band top is the perfect cell's highest level, moved by r²SCAN's step from its k-point to the true top, and the gap of 1.3 eV is HSE06's by our DFT code. These values leave out spin–orbit coupling, which narrows the ground state's gap by 0.03 eV.", "As the Fermi level rises through the gap, the defect's charge goes from 0 to −1. (0/−1) is shallow: no deeper state of its hole was found, and a hydrogen-like model with a calculated band mass of 0.58 free-electron masses binds it by roughly 0.04 eV. No positive state was found to be stable in the gap.", "Counting from the valence-band top, the study from r²SCAN+rVV10's energies, in the same gap, has (0/−1) shallow, about 0.04 eV from the valence-band top by a hydrogen-like model.", "At a charge of −1, it has 5 Se at 2.62 to 3.78 Å, where Sr had 8 Se at 3.18 to 3.64 Å (of which 3 Se are now 4.29 to 4.87 Å away), and lies 1.1 Å off the site.", "In HSE06 some of the charge is in a band at a charge of 0, so that state is left out.", "At a charge of −1 at least one starting structure didn't settle, or rearranged the whole cell, and is left out.", "These further numbers aren't settled. A state at a charge of 0 isn't counted, since some of the charge is in a band. If it is counted, then by HSE06's own states, at 0 and −1, (0/−1) lies 0.05 eV inside the valence band. The energy of so spread a hole depends on the cell. At its one k-point, the perfect crystal's highest filled level lies 0.15 eV below the valence-band top, and the hole gains up to 0.10 eV by exchange with itself.", "The remaining notes are on the crystal's structure and ground state.", "At its size, the gap in r²SCAN+rVV10 is typically 20 to 40% too narrow, by our tests, and can be under half the real one."], "on_the_method": {"known_error": "Only two deep acceptors' levels were checked, which were 0.06 and 0.13 eV deeper than measured."}}, "run_times": {"this_property": ["Our DFT code, r²SCAN single point, 2 runs (8 atoms): 11 s (45 k-points) and 18 s (192 k-points) on 4 vCPUs (AMD EPYC).", "Our DFT code, r²SCAN single point with band energies, 2 runs (8 atoms, 108 k-points): 18 s (bands at 8 k-points) and 38 s (bands at 95 k-points) on 4 vCPUs (AMD EPYC).", "Our DFT code, HSE06 single point with band energies (8 atoms, 4×4×4 k-mesh, bands at 1 k-point): 74 s on 16 vCPUs (Intel Xeon).", "Our DFT code, r²SCAN single point with band energies (8 atoms, 108 k-points, bands at 4 k-points): 7 s on 4 vCPUs (AMD EPYC).", "Our DFT code, r²SCAN DFPT Γ-point phonons, permittivity and Born charges with their ground state (8 atoms, 108 k-points, further k-points of its own for the field's response): 93 s on 16 vCPUs (Intel Xeon).", "Our DFT code, r²SCAN DFPT Γ-point phonons with their ground state (8 atoms, 384 k-points): 3.1 min on 16 vCPUs (Intel Xeon).", "pydefect, finite-size charge corrections, 9 runs: 1 to 2 s each on 4 vCPUs (AMD EPYC), summing to 17 s.", "Its runs, timed or not, include those on the perfect crystal, and the semilocal search for the defect's structures."]}}